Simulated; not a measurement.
{"property": "binding of a point defect to a dislocation", "host": "AlN", "host_structure": "wurtzite", "dislocation": "threading edge (a-type) dislocation", "burgers_vector": "1/3⟨11-20⟩, 3.11 Å long", "line": "[0001]", "glide_plane": "{1-100}", "form": "4 ring (rings as seen along the line)", "defect": "interstitial Li", "series": ["Interstitials at the threading edge (a-type) dislocation (4 ring) in AlN, by defect", "Interstitial Li at the dislocations of AlN, by dislocation"], "definition": "The defect's energy in the perfect crystal less that at its best place found at the core, each over the same cell without it, so that a positive value means attraction. The defect is defined by the atoms added and removed, and may take any shape. The main value has the Fermi level at the middle of each method's own gap, and on each side the charge that HSE06 makes stable there, among those found. The cores' own bands keep their filling.", "cell": "A periodic cell of 680 atoms, 10.0 Å long along the line, has two straight dislocations of opposite sign. Each lies 18 Å from the nearest other, and the cell was strained to cancel its mean stress, except along the line. One dislocation takes the defect.", "method": "Plane-wave PAW DFT in our DFT code, at 0 K, with no vibrations or spin–orbit coupling. Every run has a cutoff of 330 eV (the middle of its fade, and below the program's default for many elements) and Gaussian smearing of 0.01 eV. r²SCAN relaxed the structures, at its own lattice. The values in HSE06 and a dielectric-dependent r²SCAN hybrid (23.6% exact exchange, which is 1/ε∞ in r²SCAN) are single points on those. Each supercell's energy follows our DFT code's search for lower electronic states, magnetic ones included. The reference is a perfect supercell of 672 atoms with the same length along the line. Forces are under 0.02 eV/Å, at the k-point (¼, ¼, ¼). Charged cells have Kumagai and Oba's correction, with r²SCAN's static permittivity (a mean of 8.2), and the two cells are aligned by the potential at the atoms farthest from the cores. A charge counts only where our own test finds its carriers bound to the defect, and not spread through the cell or along a core. A carrier that only a hybrid's own relaxation would trap is missed.", "search": "At the core the learned potential PET-MAD made 96 relaxations, from unlike hollows and other places and from random leaps. At each charge of the main search another learned potential relaxed 76 starts. In 320 more in all, the interstitial had changed places with a near atom. DFT relaxed 28 structures: the lowest of those, and at other charges its own lowest and some with a bond opened. The perfect crystal was searched likewise, with 12 in DFT.", "known_errors": "This kind of calculation missed its small check against measurements. In Si, r²SCAN binds neutral O 44% and neutral B 90% more strongly than measured, and neutral Au 53% more weakly, though measurements average over sites. A weaker check of sites, mostly against images of nitride alloys, passed with 9 of 10: in eight cases in GaN, AlN and diamond (four from one experiment) r²SCAN puts the solute on the observed side of the core, as its size alone would, and in GaN it picks the dislocation that gathers more Al, but not the one that gathers more Mg. Binding energies in other hosts, and the charge levels, are unchecked. In 15 repeats, a cell with 1.8 times the atoms changed r²SCAN's binding by 0.025 eV (3%) on average, and by up to 0.08 eV (20%) for a charged dopant in GaAs. In 5, a longer line changed it by 0.016 eV (1%) on average. In 29 random cases, two searches from different seeds, one twice as wide and neither with exchanges of atoms, gave main values within 0.05 eV in 25. For a vacancy and an interstitial in SiC they differed by 0.6 and 0.7 eV (19 and 66%). In 6 cases the energy at some charge differed by over 0.1 eV, so the other charges and the levels are less sure. On 67 bindings in 14 semiconductors, r²SCAN in VASP differed by 0.024 eV (2%) on average, and at most by 0.18 eV (43%), for Cu in InP. That leaves out five in which VASP ended in another spin state, and those in which it gave no value. In 58 tests of r²SCAN, PBEsol and RPBE on small cells, these settings gave forces within 0.5% of those at 600 eV with the default cores.", "doubts": ["Some of these results are doubtful; see the notes after them."], "charge": {"at_the_core": 1, "in_the_perfect_crystal": 1}, "binding_energy_eV": {"r²SCAN": 1.57, "HSE06": 1.53, "dielectric-dependent r²SCAN hybrid": 1.64}, "agreement": "All find attraction. They span 0.11 eV, or 7% of their mean size.", "by_charge": {"+3": {"r²SCAN at the core": "leaves holes in a band", "r²SCAN in the perfect crystal": "not calculated"}, "+2": {"r²SCAN at the core": "leaves holes in a band", "r²SCAN in the perfect crystal": "not calculated"}, "+1": {"r²SCAN at the core": "2 N at 1.85–1.90 Å, 0.0 μB", "r²SCAN in the perfect crystal": "3 N + 6 Al at 1.92–2.36 Å, 0.0 μB", "binding_eV": {"r²SCAN": 1.57, "HSE06": 1.53}}, "0": {"r²SCAN at the core": "2 N at 1.86–1.89 Å, 1.0 μB", "r²SCAN in the perfect crystal": "3 N + 3 Al at 1.85–2.27 Å, 1.0 μB, and metastable, as freeing carriers to a band gains 0.22 eV"}, "−1": {"r²SCAN at the core": "2 N at 1.88–1.92 Å, 0.0 μB", "r²SCAN in the perfect crystal": "3 N + 1 Al at 1.81–2.23 Å, 0.0 μB, and metastable, as freeing carriers to a band gains 0.65 eV"}, "−2": {"r²SCAN at the core": "3 N at 1.82–1.90 Å, 1.0 μB, but not stable while the clean core is neutral, so the core itself may hold these carriers", "r²SCAN in the perfect crystal": "not calculated"}, "−3": {"r²SCAN at the core": "3 N at 1.83–1.91 Å, 0.0 μB, but not stable while the clean core is neutral, so the core itself may hold these carriers", "r²SCAN in the perfect crystal": "leaves electrons in a band"}}, "charge_levels": {"about": "Transitions between the charges that count, in eV above the perfect crystal's valence edge, so with no shallow, hydrogen-like ones. HSE06 has only the charges that r²SCAN makes stable, or nearly so, in or near its gap, at the core or in the crystal. The core's are given only within the window in which the clean core stays neutral, as judged by the clean array's bands and by opening a bond to trap two carriers, with like trials of one. Here it's narrowed by a deeper trap, which separate runs found by relaxing a guest's charged form without the guest.", "r²SCAN": {"crystal's_gap": 4.91, "in_the_perfect_crystal": "none found", "window": [0.56, 3.09], "at_the_core": {"+1/0": 2.2, "0/−1": 3.01}, "binding_eV_with_the_Fermi_level_at_the_window's_ends": [1.57, 2.54]}, "HSE06": {"crystal's_gap": 5.59, "in_the_perfect_crystal": "none found", "window": [0.63, 3.72], "at_the_core": {"+1/0": 2.84, "0/−1": 3.48}, "binding_eV_with_the_Fermi_level_at_the_window's_ends": [1.53, 2.65]}}, "by_place": {"about": "r²SCAN's binding at each unlike place that it relaxed, with the charge +1 there and in the perfect crystal. ", "columns": ["x from the core's middle (Å)", "y", "the clean site's volume (% over the crystal's)", "nearest atoms", "binding (eV)"], "rows": [[-1.5, 0.3, 8.7, "2 N at 1.85–1.90 Å", 1.57], [-0.3, 1.9, 9.2, "3 N + 1 Al at 2.01–2.49 Å", 1.26], [-0.4, 1.9, 10.4, "4 N + 2 Al at 2.05–2.48 Å", 1.21], [-0.1, 1.9, 9.9, "5 N + 4 Al at 2.04–2.54 Å", 1.09], [1.5, 0.2, 8.4, "3 N at 1.89–2.16 Å", 1.01]]}, "structures_in_r²SCAN": {"about": "Of the main states. Atoms are given in Å from the guest, with z along the line, and at the core y normal to {1-100}. The crystal's nearest neighbours are 1.89 Å apart. An interstitial's clean site is the six nearest atoms of the clean cell. A Löwdin charge depends on its basis, and suits only a comparison of the two places.", "clean_core": {"period_ang": 4.98, "in_4.98_ang_of_line": {"rings_of_3_4_5_or_7_atoms": {"4": 2}, "atoms_without_their_four_usual_neighbours": {"Al bonded to 5 N": 1, "N bonded to 5 Al": 1}}, "shortest_and_longest_bonds_ang": {"Al–N": [1.82, 2.23]}, "least_and_greatest_bond_angle_deg": [71, 149]}, "at_the_core": {"ang_from_the_core's_middle": 1.6, "side": "level with its middle", "clean_site's_Voronoi_volume_percent_over_the_crystal's": 8.7, "electron's_potential_energy_at_the_clean_site_over_the_far_atoms'_eV": -0.51, "nearest_atoms": "2 N at 1.85–1.90 Å", "host_atoms_that_moved_over_0.3_bonds": 3, "Lowdin_charge_e": 0.8, "moment_added_to_the_cell_muB": 0.0, "charge_correction_eV": 0.06, "atoms": ["Li 0.00 0.00 0.00", "N -0.79 1.28 -1.08", "N 0.35 -1.53 -1.06", "Al 2.35 -0.29 -0.49", "N 2.00 -0.19 1.36", "Al -2.40 0.48 -0.51", "Al -1.21 -2.39 -0.48", "N -2.28 0.46 1.42", "Al 0.38 -1.71 2.12", "Al -0.90 1.44 2.21", "N -1.20 -2.38 1.42", "Al -0.37 2.99 -0.48", "N -2.62 -1.31 -1.05", "Al 1.55 -2.83 -0.48", "Al -0.86 1.39 -2.87", "N -0.35 3.02 1.44", "Al 0.41 -1.61 -2.93"]}, "in_the_perfect_crystal": {"nearest_atoms": "3 N + 6 Al at 1.92–2.36 Å", "host_atoms_that_moved_over_0.3_bonds": 0, "Lowdin_charge_e": 0.85, "moment_added_to_the_cell_muB": 0.0, "charge_correction_eV": 0.06, "atoms": ["Li 0.00 0.00 0.00", "N -1.52 -0.88 0.78", "N 0.00 1.76 0.78", "N 1.52 -0.88 0.78", "Al -1.64 -0.95 -1.18", "Al 1.65 -0.95 -1.18", "Al 0.00 1.90 -1.18", "Al -1.61 0.93 1.44", "Al 0.00 -1.86 1.44", "Al 1.61 0.93 1.44", "N -1.53 0.89 -1.67", "N 0.00 -1.77 -1.67", "N 1.54 0.89 -1.67"]}}, "notes_on_the_results": {"doubts": ["With the guest taken out again, with or without one displaced atom put back on its site, the dislocation relaxed up to 0.46 eV below the clean cell in r²SCAN. In every method such a fall is taken off the binding of each state whose core has changed in that way, which for the main one is 0.23 eV in r²SCAN, 0.29 eV in HSE06 and 0.58 eV in the dielectric-dependent r²SCAN hybrid. A state that is only about halfway there is unsure by the whole fall, and a level includes any difference between its two charges' falls.", "Atoms over two bonds from the defect moved by up to 0.5 Å, so the core has shifted or been rebuilt, and the value holds for one defect in each 10 Å of line."]}, "run_times": ["r²SCAN relaxation of the host alone in the dipole's cell, with a search for lower electronic states, in our DFT code (680 atoms): 462 s on 16 vCPUs (AMD EPYC).", "a search of a defect's sites and shapes, with the learned potential PET-MAD, 2 runs (672 to 680 atoms): 189 to 586 s each on 16 vCPUs (AMD EPYC, Intel Xeon).", "r²SCAN relaxation of the defect in the dipole's cell, with a search for lower electronic states, in our DFT code, 28 runs (681 atoms): 23 to 201 s each on one H100.", "relaxations with a learned potential, and not DFT, 20 runs (673 to 681 atoms): 9 to 47 s each on one shared H100.", "r²SCAN relaxation of the host after the guest has left, in the dipole's cell, with a search for lower electronic states, in our DFT code, 9 runs (680 atoms): 25 to 38 s each on one H100.", "HSE06 single point of the defect in the dipole's cell, with a search for lower electronic states, in our DFT code, 5 runs (681 atoms): 39 to 44 s each on one H100.", "HSE06 single point of the host alone in the dipole's cell, with a search for lower electronic states, in our DFT code (680 atoms): 38 s on one H200.", "HSE06 single point of the host after the guest has left, in the dipole's cell, with a search for lower electronic states, in our DFT code, 2 runs (680 atoms): 42 to 44 s each on one H100.", "r²SCAN relaxation of carriers that the clean core traps, in the dipole's cell, with a search for lower electronic states, in our DFT code, 4 runs (680 atoms): 784 to 5,592 s each on 16 vCPUs (AMD EPYC, Intel Xeon).", "r²SCAN relaxation of the host after the guest has left, in the dipole's cell, with a search for lower electronic states, in our DFT code (680 atoms): 2,333 s on 16 vCPUs (Intel Xeon).", "HSE06 single point of carriers that the clean core traps, in the dipole's cell, with a search for lower electronic states, in our DFT code (680 atoms): 1,411 s on 32 vCPUs (Intel Xeon).", "HSE06 single point of the host after the guest has left, in the dipole's cell, with a search for lower electronic states, in our DFT code (680 atoms): 1,830 s on 32 vCPUs (Intel Xeon).", "dielectric-dependent r²SCAN hybrid single point of the defect in the dipole's cell, with a search for lower electronic states, in our DFT code (681 atoms): 62 s on one H100.", "dielectric-dependent r²SCAN hybrid single point of the host alone in the dipole's cell, with a search for lower electronic states, in our DFT code (680 atoms): 60 s on one H200.", "dielectric-dependent r²SCAN hybrid single point of the host after the guest has left, in the dipole's cell, with a search for lower electronic states, in our DFT code (680 atoms): 53 s on one H100.", "r²SCAN relaxation of the host alone in the perfect supercell, with a search for lower electronic states, in our DFT code (672 atoms): 371 s on 16 vCPUs (AMD EPYC).", "r²SCAN relaxation of the defect in the perfect supercell, with a search for lower electronic states, in our DFT code, 12 runs (673 atoms): 23 to 58 s each on one H100.", "HSE06 single point of the defect in the perfect supercell, with a search for lower electronic states, in our DFT code, 3 runs (673 atoms): 39 to 42 s each on one H100.", "HSE06 single point of the host alone in the perfect supercell, with a search for lower electronic states, in our DFT code (672 atoms): 45 s on one H200.", "dielectric-dependent r²SCAN hybrid single point of the defect in the perfect supercell, with a search for lower electronic states, in our DFT code (673 atoms): 54 s on one H100.", "dielectric-dependent r²SCAN hybrid single point of the host alone in the perfect supercell, with a search for lower electronic states, in our DFT code (672 atoms): 54 s on one H200."]}